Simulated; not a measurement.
{"formula": "Ag2HgGeTeS3", "space_group": "Cm", "property": "Raman spectrum", "method": {"name": "harmonic modes at Γ, from force constants by displacements in r²SCAN+rVV10, and Born charges and Raman tensors by perturbation theory in r²SCAN, with Placzek's formula for a powder's areas at 532 nm and 300 K, off resonance", "program": "The DFT code, with our own scripts for the modes, their symmetries and their areas", "known_error": "In our tests on 40 insulators, half of 110 measured Raman lines were met within 1.4%, and nine in ten within 7%."}, "notes": ["Strongest means of largest area. Widths aren't calculated, and a narrow line may stand taller.", "Only a few kinds of bond are examined in naming a mode's motion, so it may also stretch others.", "Stability away from Γ wasn't calculated.", "The values leave out spin–orbit coupling.", "The remaining notes are on the crystal's structure and ground state.", "r²SCAN+rVV10 puts Cu's and Ag's filled d levels too high, so such a compound's gap is typically 0.6 to 1.1 eV too narrow, and can close."], "caution": "Some of these results are doubtful; see the notes after them.", "structure": {"cell": {"a": 8.299, "b": 7.956, "c": 7.139, "beta": 124.1}, "sites": [["Ag", "4b", 0, 0.1998, 0], ["Hg", "2a", 0.4423, 0, 0.477], ["Ge", "2a", 0.9406, 0, 0.4612], ["Te", "2a", 0.3139, 0, 0.7557], ["S", "2a", 0.8216, 0, 0.6726], ["S", "4b", 0.3535, 0.2756, 0.2332]], "relaxed_in": "r²SCAN+rVV10", "starting_structure": "a calculated one from the Open Quantum Materials Database"}, "values": {"lines_allowed_by_symmetry": 21, "strongest_line_cm-1": null, "strongest_line_percent_of_area": null, "strongest_line_efficiency_1e-9_per_cm_per_sr": null, "total_efficiency_1e-9_per_cm_per_sr": null, "lines": [{"frequency_cm-1": 15, "symmetry": "A″", "area_percent_of_strongest": null, "kinetic_energy_and_motion": "Hg 50%, Ag 33%"}, {"frequency_cm-1": 31, "symmetry": "A′", "area_percent_of_strongest": null, "kinetic_energy_and_motion": "Hg 47%, Ag 37%"}, {"frequency_cm-1": 42, "symmetry": "A″", "area_percent_of_strongest": null, "kinetic_energy_and_motion": "Ag 81%"}, {"frequency_cm-1": 43, "symmetry": "A′", "area_percent_of_strongest": null, "kinetic_energy_and_motion": "Hg 49%, Ag 21%"}, {"frequency_cm-1": 63, "symmetry": "A′", "area_percent_of_strongest": null, "kinetic_energy_and_motion": "Ag 84%"}, {"frequency_cm-1": 64, "symmetry": "A″", "area_percent_of_strongest": null, "kinetic_energy_and_motion": "Ag 79%"}, {"frequency_cm-1": 98, "symmetry": "A′", "area_percent_of_strongest": null, "kinetic_energy_and_motion": "Ag 46%, Te 33%"}, {"frequency_cm-1": 102, "symmetry": "A″", "area_percent_of_strongest": null, "kinetic_energy_and_motion": "Ag 40%, Te 30%"}, {"frequency_cm-1": 128, "symmetry": "A′", "area_percent_of_strongest": null, "kinetic_energy_and_motion": "Hg 26%, Ag 23%, Te 22%"}, {"frequency_cm-1": 134, "symmetry": "A″", "area_percent_of_strongest": null, "kinetic_energy_and_motion": "Te 38%, Ge 23%, Ag 17%"}, {"frequency_cm-1": 154, "symmetry": "A′", "area_percent_of_strongest": null, "kinetic_energy_and_motion": "Te 49%, Ge 19%"}, {"frequency_cm-1": 198, "symmetry": "A″", "area_percent_of_strongest": null, "kinetic_energy_and_motion": "S 87%; stretches Ag–S"}, {"frequency_cm-1": 205, "symmetry": "A′", "area_percent_of_strongest": null, "kinetic_energy_and_motion": "Ge 36%, Te 34%, S 26%; shifts GeS₃ groups"}, {"frequency_cm-1": 216, "symmetry": "A″", "area_percent_of_strongest": null, "kinetic_energy_and_motion": "S 85%; turns GeS₃ groups"}, {"frequency_cm-1": 225, "symmetry": "A′", "area_percent_of_strongest": null, "kinetic_energy_and_motion": "S 76%; stretches Ag–S"}, {"frequency_cm-1": 246, "symmetry": "A′", "area_percent_of_strongest": null, "kinetic_energy_and_motion": "S 80%; bends GeS₃ groups"}, {"frequency_cm-1": 265, "symmetry": "A″", "area_percent_of_strongest": null, "kinetic_energy_and_motion": "S 92%; stretches Ag–S"}, {"frequency_cm-1": 267, "symmetry": "A′", "area_percent_of_strongest": null, "kinetic_energy_and_motion": "S 91%; stretches Ag–S"}, {"frequency_cm-1": 341, "symmetry": "A′", "area_percent_of_strongest": null, "kinetic_energy_and_motion": "S 90%; stretches Ge–S symmetrically"}, {"frequency_cm-1": 344, "symmetry": "A″", "area_percent_of_strongest": null, "kinetic_energy_and_motion": "S 70%, Ge 29%; stretches Ge–S antisymmetrically"}, {"frequency_cm-1": 377, "symmetry": "A′", "area_percent_of_strongest": null, "kinetic_energy_and_motion": "S 69%, Ge 31%; stretches Ge–S antisymmetrically"}], "optical_modes_by_where_symmetry_allows_them": {"Raman and infrared": "12A′ + 9A″"}, "mean_electronic_permittivity": 9.04}, "ground_state": {"method": "r²SCAN+rVV10", "program": "dft", "energy_above_hull_meV_per_atom": 41, "magnetic_order": "none"}, "notes_on_the_results": {"notes": ["In r²SCAN+rVV10 the crystal has almost no gap, so any laser would be in resonance.", "In r²SCAN+rVV10 the least direct gap is only 0.32 eV, under our limit of 0.7 eV, below which a response of third order depends strongly on the gap, and may not be converged. So the lines' areas are unsettled, and nothing that rests on them counts as a value.", "Its lines under 50 cm⁻¹ aren't counted among the strongest, in the shares or in the efficiencies. They lie close to the laser's own line, and their areas go nearly as the inverse square of an unsure frequency. As calculated, and in percent of the strongest line above 50 cm⁻¹, those areas are 4 at 15, 85 at 31, 54 at 42 and 74 at 43 cm⁻¹.", "By the unsettled areas, the line of largest area above 50 cm⁻¹, at 341 cm⁻¹ and of symmetry A′, has an efficiency of 9359 × 10⁻⁹ per cm and steradian, and 21% of the area of all the transverse lines above 50 cm⁻¹. Together, they have 45501 × 10⁻⁹ per cm and steradian.", "The line at 205 cm⁻¹ is 97% as strong as the strongest, so a small error could make them change places.", "In the vibration at 341 cm⁻¹, with the largest move of an atom taken as 0.1 Å, the first-order changes of length include +0.08 to +0.12 Å for Ge–S (2.22 to 2.25 Å long, and changing most at 2.25), −0.04 to −0.03 Å for Ag–S (2.50 to 2.56 Å long, and changing most at 2.50), −0.04 Å for Ge–Te (2.59 Å long) and −0.04 to −0.03 Å for Hg–S (2.63 Å long).", "For the three strongest lines above 50 cm⁻¹ by the unsettled areas, the sites with at least 15% of the kinetic energy are: S2 (67%) and S1 (22%) in the A′ line at 341 cm⁻¹; Ge (36%), Te (34%) and S2 (19%) in the A′ line at 205 cm⁻¹; S1 (76%) in the A′ line at 267 cm⁻¹. An element's sites are numbered in the structure's order.", "With a least direct gap of only 0.32 eV in r²SCAN+rVV10, the Raman strengths are rough, and in our test a gap of 1.2 eV gave ZnO the wrong strongest line. They grow fast as a gap narrows, so any error in the gap shows in them, and a laser of 2.33 eV that is near the real gap, or above it, gives other strengths, by resonance.", "The lowest frequency is too near zero to tell whether the crystal would distort, since for such a vibration a real one under 20 cm⁻¹ can't be told from an imaginary one.", "Polar modes are given at their transverse frequencies, with only the Raman area that is scattered within about 15 cm⁻¹ of those. Their longitudinal and oblique waves scatter at other frequencies, up to 394 cm⁻¹, and are left out of the lines, the total and the shares."]}, "run_times": {"this_property": ["r²SCAN+rVV10 finite-difference Γ-point phonons with their ground state, 2 runs (8 atoms): 2.8 min (200 k-points) and 9.2 min (768 k-points) on 16 vCPUs (AMD EPYC).", "r²SCAN DFPT permittivity and Born charges with their ground state (8 atoms, 200 k-points, further k-points of its own for the field's response): 1.9 min on 16 vCPUs (AMD EPYC).", "r²SCAN DFPT Raman tensors and χ⁽²⁾ with their ground state (8 atoms, 4×4×4 k-mesh, 384-point k-mesh for the density and further k-points of its own for the field's response): 16 min on 16 vCPUs (Intel Xeon).", "Together these used 7.8 vCPU-hours."]}}